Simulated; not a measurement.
{"formula": "CsRbSnTe2Se", "space_group": "C2/m", "property": "Bader charges", "method": {"name": "r²SCAN+rVV10, with Bader's analysis of the density", "program": "our DFT code", "known_error": "In our tests on over 100 crystals, our DFT code's and VASP's mean charges of an element differed by 0.01 e in the median, and by about 0.3 e at most, in perchlorates, where our DFT code's match a calculation with all the electrons."}, "notes": ["Sites are numbered by element in the order of the structure's list, and are given only where an element's atoms differ by 0.05 e or more.", "A Bader charge is not an oxidation state: in a salt it's usually smaller, and in an alloy it also counts how the atoms share the space.", "Our own script averages the atoms' charges, and gives any maximum of the density on a bond between two like atoms of a non-metal or metalloid to those atoms.", "The values leave out spin–orbit coupling.", "The remaining notes are on the crystal's structure and ground state.", "Without spin–orbit coupling, a narrow gap in r²SCAN+rVV10 of a compound of Sb, Te, Hg or Tl can be too wide as well as too narrow."], "values": {"mean_charges_e": {"Cs": 0.8, "Rb": 0.81, "Sn": 0.94, "Te": -0.78, "Se": -1.0}, "charges_of_unlike_sites_e": {"Te1": -0.68, "Te2": -0.87}, "mean_basin_volumes_Å3": {"Cs": 42.6, "Rb": 31.3, "Sn": 24.7, "Te": 54.7, "Se": 49.2}}, "structure": {"cell": {"a": 15.038, "b": 7.795, "c": 10.573, "beta": 123.43}, "sites": [["Cs", "4i", 0.1638, 0, 0.7985], ["Rb", "4i", 0.3997, 0, 0.6213], ["Sn", "4i", 0.13, 0, 0.1966], ["Te", "4g", 0, 0.2658, 0], ["Te", "4i", 0.3208, 0, 0.2305], ["Se", "4i", 0.1265, 0, 0.4283]], "relaxed_in": "r²SCAN+rVV10", "starting_structure": "a calculated one from the Open Quantum Materials Database"}, "ground_state": {"method": "r²SCAN+rVV10", "program": "our DFT code", "energy_above_hull_meV_per_atom": 30, "magnetic_order": "none"}, "run_times": {"this_property": ["Our DFT code, r²SCAN+rVV10 single point with Bader charges (12 atoms, 96 k-points): 35 s on 16 vCPUs (Intel Xeon)."]}}